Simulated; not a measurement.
{"formula": "C7H9NO4S", "space_group": "P-1", "property": "band gap under pressure", "method": {"name": "r²SCAN+rVV10, from cells of slightly less and more volume with the shape and atoms relaxed, at 0 K", "program": "dft", "known_error": "In our tests of r²SCAN on nine mostly stiff crystals without moments, the gap's dE/d ln V was on average 1.0 eV from the measured one and its dE/dP 7 meV per GPa, though a soft crystal's error per GPa can be many times that."}, "notes": ["Its molecules, chains or layers are only weakly bound to one another, so the modulus, and any slope per GPa, is rough.", "The remaining notes are on the crystal's structure and ground state.", "In a crystal of molecules, the gap in r²SCAN+rVV10 was typically 35 to 45% narrower than by G₀W₀ in our tests."], "structure": {"cell": {"a": 7.215, "b": 8.008, "c": 8.141, "alpha": 63.2, "beta": 66.61, "gamma": 75.38}, "sites": [["C", "2i", 0.0169, 0.2835, 0.3725], ["C", "2i", 0.0513, 0.6009, 0.1341], ["C", "2i", 0.1269, 0.3425, 0.7423], ["C", "2i", 0.1224, 0.411, 0.1931], ["C", "2i", 0.1597, 0.6577, 0.5064], ["C", "2i", 0.2325, 0.4691, 0.5636], ["C", "2i", 0.3262, 0.6865, 0.8381], ["H", "2i", 0.0744, 0.137, 0.4158], ["H", "2i", 0.1016, 0.0746, 0.7923], ["H", "2i", 0.1837, 0.0843, 0.9526], ["H", "2i", 0.2569, 0.3609, 0.1], ["H", "2i", 0.3471, 0.1195, 0.7295], ["H", "2i", 0.3088, 0.5732, 0.8074], ["H", "2i", 0.3698, 0.4223, 0.4698], ["H", "2i", 0.3636, 0.8111, 0.7038], ["H", "2i", 0.4434, 0.6443, 0.9053], ["O", "2i", 0.1394, 0.7383, 0.9647], ["O", "2i", 0.1481, 0.9595, 0.2023], ["O", "2i", 0.3956, 0.9221, 0.3511], ["O", "2i", 0.4472, 0.7316, 0.1696], ["N", "2i", 0.1945, 0.1437, 0.8061], ["S", "2i", 0.3005, 0.8283, 0.2887]], "relaxed_in": "r²SCAN+rVV10", "starting_structure": "a measured one from the Crystallography Open Database"}, "values": {"gap_slope_with_pressure_meV_per_GPa": -169, "gap_slope_with_log_volume_eV": 3.13, "least_direct_gap_slope_with_log_volume_eV": 2.86, "hydrostatic_bulk_modulus_GPa": 18.5}, "ground_state": {"method": "r²SCAN+rVV10", "program": "dft", "energy_above_hull_meV_per_atom": 204, "band_gap_eV": 3.84, "magnetic_order": "none"}, "notes_on_the_results": {"notes": ["With 2% less and more volume (steps of 0.02 in ln V), and the shape and atoms relaxed, the pressure changes by +0.40 and −0.34 GPa, which is a bulk modulus of 18.5 GPa. Each 1% of volume changes a by 0.20%, b by 0.49% and c by 0.55%, and the angles too.", "The r²SCAN+rVV10 gap changes by −64 meV when squeezed and by +61 meV when stretched, so dE/d ln V is 3.13 eV and dE/dP is −169.5 meV per GPa.", "The least direct gap changes by −59 meV when squeezed and by +56 meV when stretched, so its dE/d ln V is 2.86 eV and its dE/dP is −154.9 meV per GPa."]}, "run_times": {"this_property": ["r²SCAN+rVV10 relaxation in a fixed cell, 11 runs (44 atoms, 112 k-points): from 24 s (1 step) to 1.7 min (8 steps) on 16 vCPUs (Intel Xeon), summing to 11 min.", "r²SCAN+rVV10 single point with band energies, 3 runs (44 atoms, 36 k-points): from 11 s (bands at 39 k-points) to 23 s (bands at 79 k-points) on 16 vCPUs (Intel Xeon), summing to 47 s.", "Together these used 3.1 vCPU-hours."]}}